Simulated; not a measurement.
{"formula": "CuScHfS4", "space_group": "Imma", "property": "point defect", "of": {"defect": "Sc on Cu's site"}, "method": {"name": "r²SCAN supercell at one k-point, searched from several starting structures in PBEsol, corrected for its size, and set against HSE06's band edges", "program": "VASP 6.6.1, with our DFT code for the band edges and the permittivity, and pydefect 0.10.1 for the correction"}, "notes": ["Only the nearest neighbours are listed, so longer bonds may be left out.", "The remaining notes are on the crystal's structure and ground state.", "r²SCAN puts Cu's and Ag's filled d levels too high, so such a compound's gap is typically 0.6 to 1.1 eV too narrow, and can close."], "caution": "Some of these results are doubtful; see the notes after them.", "structure": {"cell": {"a": 7.343, "b": 7.343, "c": 10.401}, "sites": [["Cu", "4e", 0, 0.25, 0.6202], ["Sc", "4a", 0, 0, 0], ["Hf", "4c", 0.25, 0.25, 0.25], ["S", "8h", 0, 0.0076, 0.2493], ["S", "8i", 0.2442, 0.25, 0.0066]], "relaxed_in": "r²SCAN", "starting_structure": "a calculated one from the Alexandria database"}, "values": {"host_band_gap_eV": 0.9, "stable_charges": [2, 1, 0], "further_charges_may_be_stable": true, "transition_levels": [{"charges": "+2/+1", "above_valence_band_eV": 0.87, "below_conduction_band_eV": 0.03, "kind": "shallow donor"}, {"charges": "+1/0", "above_valence_band_eV": 0.89, "below_conduction_band_eV": 0.01, "kind": "shallow donor"}], "formation_energy_with_fermi_level_at_valence_band_top_eV": {"+2": -1.37, "+1": -0.49, "0": 0.4}, "formation_energy_with_fermi_level_in_mid_gap_eV": -0.47, "growth_for_these_energies": {"favours_the_defect": "most", "chemical_potentials_from_elements_at_0_K_eV": {"Sc": -3.44, "Cu": 0.0}, "in_equilibrium_with": ["elemental Cu", "solid HfS₂ from the Materials Project", "solid Sc₂S₃ from the Materials Project"]}, "opposite_growth": {"chemical_potentials_from_elements_at_0_K_eV": {"Sc": -5.47, "Cu": -0.43}, "in_equilibrium_with": ["solid HfS₂ from the Materials Project", "solid CuS from the Materials Project"], "adds_to_formation_energy_eV": 1.59}}, "ground_state": {"method": "r²SCAN", "program": "our DFT code", "energy_above_hull_meV_per_atom": 0, "magnetic_order": "none"}, "notes_on_the_results": {"notes": ["Charges from +2 to 0 were calculated, in a supercell of 56 atoms whose images lie 10.4 Å apart. There, at one mean-value k-point, away from Γ, VASP relaxed eleven defect structures with PBEsol, and then, with r²SCAN, the best at each charge that the defect held. A relaxation stops, often at its first step in the second functional, once it is predicted to gain under 4 meV more in the first or 8 meV in the second, and that gain is counted. One that runs out of steps may have up to 50 meV left. The size correction (after Kumagai and Oba) uses a static permittivity of 18 to 27 by axis, from our DFT code's perturbation theory with r²SCAN. That functional gives this crystal a direct gap of only 0.18 eV, so the permittivity is a rough one, from a coarse k-mesh that avoids the points of high symmetry.", "Aligned by the mean electrostatic potential, HSE06's valence-band top lies 0.51 eV below r²SCAN's, and its conduction-band bottom 0.19 eV above r²SCAN's, whose gap is 0.20 eV with the supercell's settings. These values leave out spin–orbit coupling, which hardly changes the ground state's gap. Unless it is said below, a deep level stays put while those edges move, so its depth changes by that edge's shift.", "The level (+2/+1) is shallow: no deeper state of its electron was found by a search that began in PBEsol, and a hydrogen-like model with a calculated band mass of 0.22 free-electron masses binds it by roughly 0.027 eV. The level (+1/0) is shallow: no deeper state of its electron was found by a search that began in PBEsol, and a hydrogen-like model with a calculated band mass of 0.22 free-electron masses binds it by under 0.01 eV.", "At a charge of +2, it has 6 S at 2.51 to 2.69 Å and 1 Cu at 2.72 Å, where Cu had 4 S at 2.29 to 2.33 Å (of which 1 S is now 4.27 Å away), and lies 1.9 Å off the site.", "Where Sc has a partly filled d or f shell, its levels are less sure, since r²SCAN misplaces such a shell. No run was made at a negative charge, since the search stops where PBEsol shows no level of the defect's own for more electrons, so such a state isn't ruled out.", "With the Fermi level less than 0.68 eV above the valence-band top its energy is below zero, so it would form until it had pushed the Fermi level back."], "on_the_method": {"known_error": "This sort of defect wasn't checked systematically, but donors' levels deeper than 0.1 eV were 0.4 eV from measured ones on average, and anion vacancies' 0.6 eV; formation energies were 0.5 eV off for Schottky and Frenkel pairs, nearly all in halides, and a like calculation of neutral oxygen vacancies was 0.8 eV off."}}, "run_times": {"this_property": ["Our DFT code, r²SCAN single point (14 atoms, 3×3×3 k-mesh): 8 s on 4 vCPUs (Intel Xeon).", "Our DFT code, HSE06 single point, 2 runs (14 atoms, 4×4×4 k-mesh): 56 to 70 s each on 16 vCPUs (Intel Xeon).", "Our DFT code, HSE06 single point with band energies (14 atoms, 4×4×4 k-mesh, bands at 4 k-points): 2.4 min on 16 vCPUs (Intel Xeon).", "Our DFT code, r²SCAN single point with band energies (14 atoms, 4×4×4 k-mesh, bands at 4 k-points): 14 s on 4 vCPUs (Intel Xeon).", "Our DFT code, r²SCAN DFPT permittivity and Born charges with their ground state (14 atoms, 3×3×3 k-mesh): 2.5 min on 16 vCPUs (Intel Xeon).", "Our DFT code, r²SCAN DFPT Γ-point phonons with their ground state (14 atoms, 3×3×3 k-mesh): 11 min on 16 vCPUs (Intel Xeon).", "pydefect, finite-size charge corrections, 7 runs: 1 to 2 s each on 4 vCPUs (AMD EPYC), summing to 8 s.", "Its runs, timed or not, include those on the perfect crystal, and any on an element, but not those behind its hull of competing phases."]}}